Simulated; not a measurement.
{"formula": "Ba4LaNb3O12", "space_group": "Fmm2", "property": "electric field gradients and quadrupole couplings", "method": {"name": "r²SCAN", "program": "dft", "known_error": "In our tests on 74 crystals, none a known magnet or with a U, 83 quadrupole couplings lay typically 10% from the measured ones, but small ones can be far off, and in four salts with nearly degenerate d orbitals Fe's Mössbauer splittings were mostly 1.6 to 3 times too large."}, "notes": ["The gradients are for atoms at rest. Vzz is the tensor's principal value of largest size. A coupling is the size of eQVzz/h, for the isotope's tabulated quadrupole moment Q (Stone, IAEA, INDC(NDS)-0833, 2021). A site's number counts its element's sites in the structure's order.", "The gradients are those of the magnetic state, whose order, uneven filling of the orbitals or slight distortion can give a site a gradient or an asymmetry that the structure's symmetry forbids. Where it makes a site's atoms differ, the largest is given. An NQR line leaves out the hyperfine field of that order, which would split it.", "The remaining notes are on the crystal's structure and ground state.", "Without a U, r²SCAN can turn an insulating oxide or halide with moments into a metal.", "r²SCAN can give a metal moments that are too large, or that the real one lacks, and can choose the wrong order."], "caution": "Some of these results are doubtful; see the notes after them.", "values": {"sites": {"Ba1": {"Vzz_1e21_V_per_m2": 5.98, "asymmetry": 0.01, "isotope": "137Ba", "quadrupole_coupling_size_MHz": 34.1, "highest_NQR_line_MHz": 17.0}, "Ba2": {"Vzz_1e21_V_per_m2": 5.55, "asymmetry": 0.06, "isotope": "137Ba", "quadrupole_coupling_size_MHz": 31.7, "highest_NQR_line_MHz": 15.9}, "La": {"Vzz_1e21_V_per_m2": 1.57, "asymmetry": 0.51, "isotope": "139La", "quadrupole_coupling_size_MHz": 7.83, "highest_NQR_line_MHz": 1.63}, "Nb1": {"Vzz_1e21_V_per_m2": -15.4, "asymmetry": 0.02, "Vzz_axis": "along a (towards a neighbouring O)", "isotope": "93Nb", "quadrupole_coupling_size_MHz": 119, "highest_NQR_line_MHz": 19.9}, "Nb2": {"Vzz_1e21_V_per_m2": -15.1, "asymmetry": 0.1, "Vzz_axis": "towards a neighbouring O", "isotope": "93Nb", "quadrupole_coupling_size_MHz": 117, "highest_NQR_line_MHz": 19.4}, "O1": {"Vzz_1e21_V_per_m2": 2.1, "asymmetry": 0.01, "isotope": "17O", "quadrupole_coupling_size_MHz": 1.3, "highest_NQR_line_MHz": 0.389}, "O2": {"Vzz_1e21_V_per_m2": -2.48, "asymmetry": 0.96, "isotope": "17O", "quadrupole_coupling_size_MHz": 1.54, "highest_NQR_line_MHz": 0.409}, "O3": {"Vzz_1e21_V_per_m2": -2.95, "asymmetry": 0.17, "isotope": "17O", "quadrupole_coupling_size_MHz": 1.82, "highest_NQR_line_MHz": 0.544}, "O4": {"Vzz_1e21_V_per_m2": 2.04, "asymmetry": 0.52, "isotope": "17O", "quadrupole_coupling_size_MHz": 1.26, "highest_NQR_line_MHz": 0.361}, "O5": {"Vzz_1e21_V_per_m2": -3.23, "asymmetry": 0.08, "isotope": "17O", "quadrupole_coupling_size_MHz": 2.0, "highest_NQR_line_MHz": 0.599}, "O6": {"Vzz_1e21_V_per_m2": -3.17, "asymmetry": 0.2, "isotope": "17O", "quadrupole_coupling_size_MHz": 1.96, "highest_NQR_line_MHz": 0.583}}}, "structure": {"cell": {"a": 8.377, "b": 12.034, "c": 12.065}, "sites": [["Ba", "8b", 0.25, 0.25, 0], ["Ba", "8d", 0.2487, 0, 0.2449], ["La", "4a", 0, 0, 0.9978], ["Nb", "4a", 0, 0, 0.4933], ["Nb", "8c", 0, 0.2491, 0.7479], ["O", "8b", 0.25, 0.25, 0.2505], ["O", "8c", 0, 0.1231, 0.3747], ["O", "8c", 0, 0.1305, 0.1394], ["O", "8c", 0, 0.133, 0.6298], ["O", "8c", 0, 0.1407, 0.8694], ["O", "8d", 0.227, 0, 0.5166]], "relaxed_in": "r²SCAN", "starting_structure": "a calculated one from the Alexandria database"}, "ground_state": {"method": "r²SCAN", "program": "dft", "energy_above_hull_meV_per_atom": 71, "magnetic_order": "antiferromagnetic"}, "notes_on_the_results": {"notes": ["By Löwdin's projections, Nb1's d orbitals hold 3.30 electrons, and dxy + dx²−y² − (dxz + dyz)/2 − dz² is +0.30, with z along the axis of Vzz; Nb2's d orbitals hold 3.20 electrons, and dxy + dx²−y² − (dxz + dyz)/2 − dz² is −0.02, with z along the axis of Vzz. These counts move charge from anions to cations, so they compare only between sites with like neighbours, and to about 0.03 electron. A positive imbalance makes Vzz more positive, but uneven p orbitals, which aren't counted, often outweigh it.", "At Ba1, Ba2, La, O1, O2, O3, O4, O5 and O6, a coarser mesh of k-points may change the gradient by up to a quarter, or by 0.04 × 10²¹ V/m² where it is small.", "Where the asymmetry is near 1, Vzz's sign and axis say little.", "The remaining notes are on the crystal's structure and ground state.", "The crystal's relaxation began in space group Im-3m with 20 atoms in the primitive cell, and didn't keep that symmetry.", "The ground state's Fermi level lies about 0.5 eV above a gap of about 3.0 eV, with 4 electrons between them for every 40 atoms."]}, "run_times": {"this_property": ["r²SCAN single point with electric field gradients, 2 runs (40 atoms, spin-polarised): 80 s (96 k-points) and 2.3 min (180 k-points) on 16 vCPUs.", "r²SCAN single point (40 atoms, 256 k-points, spin-polarised): 3.7 min on 16 vCPUs (AMD EPYC).", "Together these used 2.0 vCPU-hours."]}}